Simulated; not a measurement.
{"material": "amorphous Sb₃₃S₆₇", "nominal_atomic_percent": {"S": 67.0, "Sb": 33.0}, "how_its_cells_were_made": "A learned potential (a NEP) cooled 6 melts of about 100 atoms (starting temperature 1200 K) at 0.7 K/ps, under 0.3 GPa, and another, PET-MAD, annealed them. VASP, in r²SCAN+rVV10 without spin, then relaxed each glass's atoms and volume at 0 K. The melts were cooled under a load, which was chosen to bring six trial glasses near their measured densities. So fast a quench leaves more disorder than a real glass has, and the composition may really crystallise or unmix.", "cell": "Number 5 of 6. One cell's values scatter about the glass's.", "atoms_in_the_cell": {"S": 65, "Sb": 32}, "structure": {"method": "A learned potential's quench, last relaxed in r²SCAN+rVV10 by our DFT code.", "cubic_cell_side_angstrom": 13.775, "positions_angstrom": {"S": [[7.69, 2.12, 8.38], [10.43, 4.27, 2.93], [0.32, 3.18, 13.49], [11.07, 13.33, 5.09], [2.5, 13.61, 10.41], [5.78, 6.61, 6.01], [11.15, 5.28, 13.47], [9.61, 8.6, 12.15], [13.71, 13.7, 13.22], [2.32, 5.33, 9.33], [13.18, 1.72, 2.86], [3.65, 9.96, 11.32], [13.31, 8.87, 6.76], [7.01, 8.72, 2.96], [8.29, 0.22, 11.23], [0.58, 12.67, 7.41], [2.32, 7.1, 5.53], [8.34, 1.75, 4.96], [0.29, 6.57, 11.93], [12.88, 9.85, 10.81], [10.16, 4.32, 6.96], [7.32, 4.78, 3.69], [0.9, 9.52, 0.27], [6.07, 5.62, 9.43], [3.87, 11.11, 13.01], [5.02, 2.72, 10.33], [3.56, 8.59, 2.2], [10.48, 7.8, 4.24], [6.11, 7.61, 13.33], [4.89, 12.77, 12.57], [3.83, 4.42, 0.76], [7.39, 10.91, 13.29], [13.71, 1.73, 12.16], [3.98, 11.57, 7.77], [3.51, 3.33, 11.57], [10.38, 1.62, 0.19], [10.92, 2.7, 10.19], [9.25, 5.31, 8.53], [10.12, 9.14, 8.51], [1.75, 13.64, 0.33], [11.03, 11.6, 13.61], [7.76, 12.33, 10.14], [12.77, 5.51, 8.77], [12.91, 5.49, 5.03], [10.02, 9.72, 4.78], [7.16, 12.75, 8.22], [2.44, 2.0, 7.65], [5.32, 11.85, 2.29], [3.76, 8.28, 8.63], [5.1, 2.59, 5.96], [13.31, 11.77, 3.35], [11.21, 13.12, 8.92], [2.3, 10.54, 5.02], [13.03, 2.28, 6.69], [1.03, 6.23, 2.02], [8.74, 12.62, 2.5], [2.6, 0.07, 3.85], [8.64, 12.52, 6.82], [4.2, 2.74, 13.47], [11.55, 7.74, 2.46], [7.13, 7.4, 9.5], [2.01, 3.58, 4.44], [5.65, 1.62, 2.48], [6.75, 9.82, 6.64], [7.44, 4.38, 0.25]], "Sb": [[2.32, 7.53, 0.3], [13.48, 0.02, 4.87], [2.9, 5.66, 3.56], [5.58, 9.6, 1.08], [5.89, 5.89, 1.36], [11.85, 3.35, 1.08], [7.81, 7.58, 7.05], [2.0, 11.5, 9.2], [9.4, 9.89, 0.53], [1.81, 1.75, 2.14], [6.83, 13.08, 0.8], [11.38, 10.51, 6.8], [4.21, 0.83, 8.84], [10.83, 0.44, 11.07], [0.38, 1.07, 8.6], [8.57, 3.51, 10.15], [1.97, 11.67, 2.81], [6.03, 0.71, 4.73], [10.07, 0.81, 7.1], [5.28, 8.76, 4.84], [0.72, 8.71, 4.52], [12.78, 8.48, 12.86], [10.46, 10.41, 10.65], [5.42, 9.99, 9.07], [0.65, 7.14, 9.54], [9.74, 6.18, 1.49], [10.94, 13.3, 1.69], [11.59, 6.51, 6.8], [4.05, 6.63, 10.47], [0.74, 4.33, 6.49], [7.33, 3.71, 6.2], [7.91, 2.88, 2.29]]}}, "density": {"method": "The volume that VASP's r²SCAN+rVV10 gave after the learned potential's quench.", "known_error": "It was about 4% under the measured density in 32 chalcogenide glasses and films.", "g_per_cm3": 3.8}, "thermal_conductivity": {"method": "Calculated by the harmonic theory of Allen and Feldman, in r²SCAN+rVV10 without spin, by our plane-wave PAW DFT code. That relaxed the cell's atoms again at its volume, to 0.003 eV/Å, and found its force constants by perturbation theory, at 300 eV and Γ. They were interpolated to 4×4×4 wavevectors. The long-ranged forces of the Born charges are left out in this cell, where the filled and empty levels at that k-point, which may be a defect's, lie within 0.5 eV, and the levels there are smeared by 0.05 eV. A mode's diffusivity sums its couplings to the others by the heat flux, and we gave that sum's delta function a Gaussian's standard deviation of 0.51 meV, which is four spacings of the lower half of the modes. The modes have Bose–Einstein statistics, and the structure is frozen at every temperature. Anharmonicity, the long free paths of sound waves, any electrons' heat and a film's interfaces are left out.", "known_error": "It usually reads low, and it failed its check on changes. For about 35 chalcogenide glasses and films at room temperature, it gave a median of about 0.75 of the measured value, and 0.6 to 1.15 for eight in ten. Most bulk selenides read about 0.7, as did Ge₂Sb₂Te₅, the best-measured film, while one laboratory's films and two Te-rich glasses mostly read high. It followed the changes among bulk Ge–Ga–Se glasses, but among like tellurides it did worse than assuming none. Other temperatures are unchecked, and many such glasses soften or crystallise below 600 K.", "at_300_k_w_per_m_k": 0.2, "along_x_y_and_z_at_300_k_w_per_m_k": [0.194, 0.205, 0.201], "by_temperature_w_per_m_k": {"100 K": 0.163, "150 K": 0.182, "200 K": 0.192, "250 K": 0.197, "300 K": 0.2, "400 K": 0.203, "500 K": 0.205, "600 K": 0.206}}, "run_times": ["r²SCAN+rVV10 relaxation, perturbation theory and Allen–Feldman sums in our DFT code (97 atoms): 419 s on 16 vCPUs (AMD EPYC)."]}